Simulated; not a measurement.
{"formula": "MnRh3Al4", "space_group": "Pmmm", "property": "altermagnetism and spin splitting", "method": {"name": "r²SCAN", "program": "dft", "known_error": "Its classing of a given order agreed with a second analysis for all 137 antiferromagnets in our tests, so it is as sure as the calculated order and structure."}, "notes": ["The remaining notes are on the crystal's structure and ground state.", "r²SCAN can give a metal moments that are too large, or that the real one lacks, and can choose the wrong order."], "values": {"is_altermagnet": false, "largest_spin_moment_within_a_sphere_μB": 3.14}, "structure": {"cell": {"a": 2.992, "b": 4.22, "c": 8.463}, "sites": [["Mn", "1a", 0, 0, 0], ["Rh", "1c", 0, 0, 0.5], ["Rh", "2r", 0, 0.5, 0.2478], ["Al", "1f", 0.5, 0.5, 0], ["Al", "1h", 0.5, 0.5, 0.5], ["Al", "2s", 0.5, 0, 0.254]], "relaxed_in": "r²SCAN", "starting_structure": "a calculated one from the Alexandria database"}, "ground_state": {"method": "r²SCAN", "program": "dft", "energy_above_hull_meV_per_atom": 39, "magnetic_order": "antiferromagnetic"}, "notes_on_the_results": {"notes": ["In the calculated order, spins are parallel out to 2.99 Å, and opposed in all of the Mn–Mn pairs at 4.22 Å and in all at 5.17 Å. The real crystal's pattern can be another.", "It isn't an altermagnet, since a translation takes one spin's atoms to the other's, which makes the two spins' bands the same at every k-point. None of the orders that were searched is one."]}}